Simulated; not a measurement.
{"film": "amorphous In–Zn oxide (In:Zn = 1:1)", "defect": "an oxygen vacancy", "method": "Plane-wave PAW DFT in VASP 6.6.1, with the potentials In_d, Ga_d_GW, Zn, O and H, at 450 eV, in a periodic amorphous cell of about 72 metal atoms, made self-consistent at the one k-point (¼, ¼, ¼). Each run begins with a rough one in PBEsol, which in a charged cell gives a BRMIX warning, as it starts from neutral atoms. Every run is a single point at a structure that r²SCAN relaxed in our DFT code, in a cell that a learned potential had quenched. A defect's structure is a minimum from a search about one site. It needn't be the lowest there, nor its charge the stable one. The cell has one defect for about 100 O, and a uniform background cancels any charge. Its O are matched to the perfect film's by the least movement, which also names any vacant site, and a distance from the defect is from the nearest of that site and its H. The O K edge is the absorption of X-rays by one O's 1s electron, in the dipole approximation, as the mean of three polarisations. The cell is made self-consistent, without spin, with a whole 1s electron or half of one taken from that O and from the cell, in the meta-GGA r²SCAN or LAK. With that density held, the empty levels are found at four special k-points. A line's energy is its level, plus the cost in total energy of the whole hole in the same functional, plus one constant for each method, which puts crystalline ZnO's highest peak at 537.6 eV, the median of seven published spectra, which span 1.1 eV. Lines are Gaussians, 1 eV wide at half height, and there are no vibrations or excitations of a second electron. Everything is for 528 to 548 eV. The edge is where the cross-section first reaches 0.25 Mb, the mean energy is weighted by it, and a peak is a maximum that stands out by 3% of the highest. An initial-state shift is the depth of r²SCAN's 1s level with no hole, less the mean in the perfect cell. For that, the levels of the half of the atoms that lie furthest from the defect are aligned with the perfect cell's. The O is the hydroxyl's, or at a vacancy the one within 4 Å whose level the vacancy changes most, up or down. It's compared with the O at the same site of the perfect film. A film's spectrum would be the mean over all its O. In, Ga and Zn count as bonded to O within 2.65, 2.35 and 2.5 Å, and to H within 2.45, 2.2 and 2.25, and H to O within 1.3.", "film's_making": "The film is modelled by 7 cubic, periodic and stoichiometric cells of 162 atoms, with no surface and no hydrogen of their own. A learned potential cooled each from a melt, at 10 K/ps from 1,900 to 700 K, at no pressure. 5 more of this film's cells were dropped for beginning to crystallise. r²SCAN relaxed the cells to zero pressure, though a cube keeps a shear stress of about 1 GPa, and aged them: it put a vacancy (neutral, and +2) or a proton at each O, or a hydride beside each metal atom, relaxed, undid that and relaxed again, and kept any form that was over 0.04 eV lower with no O–O or metal–metal bond. A wider search can still find lower ones. A sputtered or ALD film isn't made so, and its structure may differ.", "known_errors": "At three sites in r²SCAN with a whole hole, a 3×3×3 mesh in place of the four k-points changed the cross-section by 1% on average, and moved the edge and peaks by at most 0.1 eV, though a faint peak can come or go. No larger cell was tried, and no second code has repeated a spectrum.", "lab_check": "Six measured peaks of crystalline β-Ga₂O₃, In₂O₃ and Mg(OH)₂ were compared with our nearest ones. On the scale that we had fixed beforehand, from the highest peaks of ZnO and MgO, r²SCAN's with a whole hole were 1.0 eV off on average, or 30% of the peaks' spacing, which misses our bar of 15%. That matched different peaks of MgO, so after seeing the spectra we set the scale here on ZnO alone. On it the miss is 0.5 eV (15%) with a whole hole in either functional, which is no fresh test. Half a hole does as well on the oxides, but gives no separate first peak in the hydroxide. The heights weren't checked, and we found no measured spectrum of a film like these or of a defect.", "series": "O K edges: oxygen vacancies in amorphous In–Zn oxide (In:Zn = 1:1)", "cell": {"name": "cell 1, site 97", "atoms_with_no_defect": "In36 Zn36 O90", "side_Å": 12.82, "film's_density_g/cm³": 6.32}, "charge": "0", "metals_about_the_vacant_site_in_the_perfect_film": "In2Zn", "atoms_within_4_Å_of_the_defect_or_described_below,_by_their_numbers_in_this_cell,_xyz_in_Å": "the vacant site: 0.00 0.00 0.00; Zn 57: -1.40 0.81 0.35; In 21: 0.12 -1.57 0.55; In 34: 1.31 1.59 -0.14; O 158: -1.57 0.86 -1.74; O 102: -0.74 2.66 0.23; O 140: -2.05 -1.99 -0.08; O 78: 1.07 1.73 -2.20; O 151: 1.56 1.72 2.00; O 117: 3.06 0.26 0.17; In 16: -0.17 0.27 -3.18; O 81: 0.35 -3.13 -1.00; O 160: -3.32 0.43 0.49; O 90: -0.45 -2.30 2.46; In 28: -2.96 -0.73 -1.55; Zn 51: -1.28 2.86 -1.62; Zn 38: 3.23 -1.64 0.34; Zn 37: 0.02 1.57 3.31; O 72: 1.97 -2.86 1.24; O 145: 1.42 -0.97 -3.36; Zn 43: -3.28 -1.47 1.40", "about_this_form": ["In r²SCAN this form's highest filled level lies 0.3 to 0.7 eV under the conduction edge. "], "O": "atom 102", "is": "the most changed O within 4 Å", "neighbours_(and_how_many_O_each_metal_has)": "Zn at 1.93 Å (4 O), Zn at 1.97 Å (3 O), In at 2.18 Å (5 O), In at 2.34 Å (5 O)", "from_the_defect_Å": 2.77, "in_the_perfect_film": "Zn at 1.87 Å (4 O), Zn at 2.00 Å (4 O), In at 2.23 Å (5 O), In at 2.40 Å (6 O)", "moved_from_there_Å": 0.23, "initial-state_shift_in_r²SCAN_eV": 0.37, "of_which_the_change_from_the_perfect_film_eV": 0.52, "absorption_in_the_perfect_film": {"cross-section_in_Mb_at_every_0.5_eV_from_528_eV": {"r²SCAN, whole hole": "0.00 0.00 0.00 0.00 0.01 0.03 0.07 0.16 0.35 0.67 0.91 0.90 0.85 0.89 0.84 0.72 0.69 0.80 0.86 0.80 0.72 0.62 0.53 0.44 0.39 0.41 0.44 0.41 0.40 0.42 0.43 0.45 0.48 0.45 0.40 0.38 0.36 0.35 0.36 0.38 0.39", "r²SCAN, half a hole": "0.00 0.00 0.00 0.01 0.03 0.06 0.11 0.21 0.40 0.68 0.86 0.89 0.90 0.93 0.86 0.78 0.84 0.99 1.03 1.02 0.95 0.84 0.67 0.55 0.50 0.52 0.51 0.49 0.50 0.51 0.53 0.55 0.54 0.51 0.48 0.45 0.41 0.41 0.44 0.45 0.43", "LAK, whole hole": "0.00 0.00 0.00 0.00 0.01 0.03 0.08 0.18 0.39 0.70 0.88 0.85 0.84 0.88 0.81 0.69 0.68 0.77 0.82 0.76 0.68 0.58 0.50 0.42 0.37 0.40 0.43 0.40 0.39 0.41 0.42 0.44 0.47 0.45 0.40 0.37 0.35 0.34 0.35 0.38 0.38"}, "peaks_in_eV_(and_Mb)": {"r²SCAN, whole hole": "533.2 (0.93), 534.5 (0.89), 536.9 (0.86), 541.0 (0.44), 544.0 (0.48)", "r²SCAN, half a hole": "534.5 (0.93), 536.9 (1.03), 543.5 (0.55)", "LAK, whole hole": "533.1 (0.89), 534.5 (0.88), 536.9 (0.82), 541.0 (0.43), 544.0 (0.47)"}, "edge_eV": {"r²SCAN, whole hole": 531.79, "r²SCAN, half a hole": 531.64, "LAK, whole hole": 531.71}, "mean_energy_eV": {"r²SCAN, whole hole": 538.52, "r²SCAN, half a hole": 538.67, "LAK, whole hole": 538.49}}, "absorption_with_the_defect": {"cross-section_in_Mb_at_every_0.5_eV_from_528_eV": {"r²SCAN, whole hole": "0.00 0.00 0.00 0.00 0.01 0.03 0.08 0.22 0.50 0.76 0.88 0.90 0.78 0.66 0.68 0.70 0.68 0.67 0.72 0.81 0.81 0.75 0.67 0.54 0.44 0.38 0.37 0.39 0.41 0.46 0.51 0.52 0.49 0.45 0.38 0.32 0.32 0.32 0.31 0.30 0.31", "r²SCAN, half a hole": "0.00 0.00 0.00 0.01 0.03 0.07 0.16 0.37 0.58 0.74 0.89 0.93 0.85 0.77 0.75 0.74 0.75 0.80 0.89 0.98 0.99 0.95 0.83 0.67 0.54 0.47 0.46 0.48 0.51 0.58 0.63 0.62 0.57 0.50 0.43 0.39 0.38 0.37 0.35 0.35 0.35", "LAK, whole hole": "0.00 0.00 0.00 0.00 0.01 0.03 0.09 0.24 0.53 0.78 0.88 0.87 0.72 0.63 0.67 0.67 0.65 0.65 0.70 0.78 0.76 0.70 0.64 0.52 0.42 0.37 0.36 0.38 0.41 0.45 0.50 0.52 0.49 0.44 0.37 0.32 0.31 0.31 0.30 0.30 0.31"}, "peaks_in_eV_(and_Mb)": {"r²SCAN, whole hole": "533.3 (0.90), 535.4 (0.70), 537.7 (0.82), 543.3 (0.52)", "r²SCAN, half a hole": "533.4 (0.94), 537.8 (1.00), 543.2 (0.64)", "LAK, whole hole": "533.2 (0.89), 535.2 (0.68), 537.6 (0.79), 543.4 (0.52)"}, "edge_eV": {"r²SCAN, whole hole": 531.57, "r²SCAN, half a hole": 531.24, "LAK, whole hole": 531.52}, "mean_energy_eV": {"r²SCAN, whole hole": 538.46, "r²SCAN, half a hole": 538.52, "LAK, whole hole": 538.43}}, "change_from_the_perfect_film_eV": {"edge": {"r²SCAN, whole hole": -0.22, "r²SCAN, half a hole": -0.39, "LAK, whole hole": -0.19}, "mean energy": {"r²SCAN, whole hole": -0.06, "r²SCAN, half a hole": -0.15, "LAK, whole hole": -0.06}}, "run_times": ["r²SCAN ground state, with core levels and field gradients, in VASP, 2 runs (161 to 162 atoms): 546 to 765 s each on 16 vCPUs (AMD EPYC, Intel Xeon).", "r²SCAN single point with a core hole, and its absorption at that density, in VASP, 2 runs (161 to 162 atoms): 1,897 to 2,139 s each on 16 vCPUs (AMD EPYC).", "r²SCAN single point with half a core hole, and its absorption at that density, in VASP, 2 runs (161 to 162 atoms): 1,366 to 1,475 s each on 16 vCPUs (AMD EPYC).", "LAK single point with a core hole, and its absorption at that density, in VASP, 2 runs (161 to 162 atoms): 1,930 to 2,307 s each on 16 vCPUs (AMD EPYC, Intel Xeon).", "LAK ground state, with core levels and field gradients, in VASP, 2 runs (161 to 162 atoms): 730 to 934 s each on 16 vCPUs (AMD EPYC)."]}